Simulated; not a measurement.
{"formula": "YbRhIn4", "space_group": "Pmma", "property": "relaxed structure and formation energy", "method": {"name": "r²SCAN", "program": "dft", "known_error": "On alloys and other crystals with few anions or none in our tests, it missed measured formation enthalpies by 0.05 eV per atom and volumes by 1.5% on average."}, "notes": ["A learned potential took the relaxation's first steps, and DFT finished it. No distortion of lower symmetry was looked for, except any that an order of spins or orbitals brings, so the crystal may be unstable against one.", "The hull is built from a list of measured and predicted phases of these elements, in the same method. Most of those were relaxed by a learned potential and then loosely by DFT, which in a few left the potential's cell as it was.", "In our tests the cohesive energies of 22 transition metals missed by 0.4 eV per atom on average, and a compound carries its elements' errors in proportion.", "The states at the Fermi level are averaged over about 0.1 eV.", "A label such as In1 counts that element's sites, in the structure's order.", "The formation energy is relative to fcc Yb, fcc Rh and tetragonal In.", "Our list of phases has no other structure of this formula, so none was compared.", "r²SCAN binds trivalent Yb too weakly, by about 0.6 eV for each Yb atom beyond its usual error, and divalent YbCl₂ by 0.4, in our tests against measurement. It also puts Yb's filled 4f levels too high, which narrows the gap of a compound of divalent Yb or closes it."], "structure": {"cell": {"a": 8.622, "b": 4.255, "c": 7.408}, "sites": [["Yb", "2e", 0.25, 0, 0.3978], ["Rh", "2e", 0.25, 0, 0.803], ["In", "2a", 0, 0, 0], ["In", "2f", 0.25, 0.5, 0.0677], ["In", "4j", 0.0638, 0.5, 0.6843]], "relaxed_in": "r²SCAN", "before_relaxation": {"source": "a calculated one from the Materials Project", "space_group": "Pmma", "cell": {"a": 8.743, "b": 4.276, "c": 7.505}, "sites": [["Yb", "2e", 0.25, 0, 0.4006], ["Rh", "2e", 0.25, 0, 0.8031], ["In", "2a", 0, 0, 0], ["In", "2f", 0.25, 0.5, 0.0681], ["In", "4j", 0.063, 0.5, 0.6846]]}}, "values": {"formation_energy_eV_per_atom": -0.525, "energy_above_hull_meV_per_atom": 26, "cohesive_energy_eV_per_atom": 3.37, "band_gap_eV": 0.0, "states_at_fermi_level_per_eV_per_atom": 0.4, "unenhanced_sommerfeld_coefficient_mJ_per_K2_per_mol_of_atoms": 0.95, "density_g_per_cm3": 8.99, "volume_Å3_per_atom": 22.65, "magnetic_order": "none", "formation_energy_with_spin_orbit_eV_per_atom": -0.525, "band_gap_with_spin_orbit_eV": 0.0, "states_at_fermi_level_with_spin_orbit_per_eV_per_atom": null, "dimensions_of_bonding": 3, "is_polar": false, "nearest_neighbours_Å": {"Rh–In": 2.6, "Yb–Rh": 3.0}, "neighbours": {"Yb": "1 Rh at 3.00 Å and 12 In at 3.24 to 3.65 Å", "Rh": "8 In (2 at 2.60, 4 at 2.81 and 2 at 2.89 Å) and 1 Yb at 3.00 Å", "In1": "2 Rh at 2.60 Å (180° apart), 8 In (4 at 3.07 and 4 at 3.21 Å) and 2 Yb at 3.65 Å [cuboctahedron]", "In2": "2 Rh at 2.89 Å, 8 In (4 at 3.07, 2 at 3.26 and 2 at 3.27 Å) and 2 Yb at 3.24 Å [distorted cuboctahedron]", "In3": "2 Rh at 2.81 Å, 6 In at 2.94 to 3.27 Å and 4 Yb (2 at 3.41 and 2 at 3.50 Å)"}, "lowest_mixture_of_other_formulas": [{"formula": "YbRhIn5", "space_group": "P4/mmm", "share_of_atoms": 0.778, "formation_energy_eV_per_atom": -0.516, "structure_is_from": "the Materials Project"}, {"formula": "YbRhIn2", "space_group": "Cmcm", "share_of_atoms": 0.222, "formation_energy_eV_per_atom": -0.671, "structure_is_from": "the Materials Project"}], "energy_above_that_mixture_meV_per_atom": 26}, "notes_on_the_results": {"notes": ["The values with spin–orbit coupling rest on a further run, with no atom moved. All the others leave it out. The states vary steeply with energy near the Fermi level, so their average can be far from the density at that level itself.", "The relaxed crystal is itself among the listed phases, one from the Materials Project, and the Materials Project or the COD lists a sample in its space group.", "No lower state came from starting with parallel or opposed spins."]}, "run_times": {"relaxation_and_ground_state": ["r²SCAN single point, 8 runs (12 atoms): from 31 s (112 k-points, light settings) to 4.7 min (112 k-points, spin-polarised, light settings) on 4 vCPUs (AMD EPYC), summing to 12 min.", "r²SCAN single point, 4 runs (24 atoms, spin-polarised, light settings): from 57 s (56 k-points) to 82 s (64 k-points) on 16 vCPUs (AMD EPYC), summing to 4.6 min.", "r²SCAN relaxation (12 atoms, 144 k-points, 5 steps): 46 s on 16 vCPUs (AMD EPYC).", "r²SCAN single point with band energies (12 atoms, 168 k-points, bands at 170 k-points): 53 s on 16 vCPUs (AMD EPYC).", "r²SCAN single point with density of states (12 atoms, 72 k-points, 576-point k-mesh for the density of states): 16 s on 16 vCPUs (AMD EPYC).", "r²SCAN+SOC single point with density of states (12 atoms, 72 k-points, 576-point k-mesh for the density of states): 4.1 min on 16 vCPUs (AMD EPYC).", "Together these used 3.7 vCPU-hours."]}}